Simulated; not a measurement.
{"formula": "Rb2WBr2F4", "space_group": "I4/mmm", "property": "refractive index and optical absorption", "method": {"name": "r²SCAN+U+rVV10 by independent particles, moved to HSE06's gap, without excitons, local fields, phonons or spin–orbit coupling", "program": "dft", "known_error": "We have no test on magnets, and in our tests on 54 other crystals with direct gaps over 1.2 eV, it missed the refractive index measured below the gap by 3% on average."}, "notes": ["In a magnet one shift for all transitions is crude, and those within an ion's own shell, which colour many such crystals, are missing. If p, d or f levels of W form a band edge, spin–orbit coupling mixes them, which can brighten a weak or forbidden transition, though not one that parity forbids.", "Spin–orbit coupling, which is left out, may change the gap and this spectrum.", "The onsets share the error of HSE06's gap. In our one test on a magnet of a 4d or 5d metal HSE06's gap was about 2 eV wider than the measured one, and in 44 magnetic insulators of 3d metals it missed by 0.7 eV on average.", "The remaining notes are on the crystal's structure and ground state.", "The magnetic orders were compared without spin–orbit coupling, which is strong on W, and can change which is lowest.", "r²SCAN+U+rVV10 can choose the wrong magnetic order, or give one to a crystal that really has none."], "caution": "The crystal's structure or ground state is in some doubt; see the notes after the results.", "values": {"refractive_index_at_long_wavelengths": 1.72, "electronic_permittivity": 2.95, "refractive_index_at_589_nm": 1.75, "refractive_index_at_589_nm_by_polarisation": {"across c": 1.68, "along c": 1.88}, "birefringence_at_long_wavelengths": 0.171, "birefringence_at_589_nm": 0.201, "abbe_number": null, "onset_of_direct_absorption_at_1_per_μm_eV": 3.88, "onset_above_band_gap_eV": 1.38, "onset_of_direct_absorption_at_10_per_μm_eV": 5.38, "direct_absorption_at_589_nm_per_μm": 0, "efficiency_of_an_ideal_solar_cell_0.5_μm_thick_by_direct_absorption_percent": 0.2}, "structure": {"cell": {"a": 6.825, "c": 8.81}, "sites": [["Rb", "4d", 0, 0.5, 0.25], ["W", "2a", 0, 0, 0], ["Br", "4e", 0, 0, 0.2927], ["F", "8h", 0.202, 0.202, 0]], "relaxed_in": "r²SCAN+U+rVV10 (U = 3 eV on W)", "starting_structure": "a calculated one from the Alexandria database"}, "ground_state": {"method": "r²SCAN+U+rVV10", "program": "dft", "energy_above_hull_meV_per_atom": 14, "magnetic_order": "antiferromagnetic"}, "notes_on_the_results": {"notes": ["Every transition is moved down by 0.18 eV, which makes the least direct gap 2.50 eV, as in HSE06. That is also its band gap.", "The transition across r²SCAN+U+rVV10's least direct gap is forbidden or nearly so: its Kane energy 2|p|²/m is under 0.01 eV. The first transition at that point whose mean Kane energy is 1 eV or more lies 2.80 eV higher.", "Direct absorption that is under 1 per μm, but can still matter in a thick piece, begins at the least direct gap of 2.50 eV.", "The polarisations' onsets lie close together: their spread, from where one reaches 1 per μm to where all do, is 0.02 eV.", "Up to 9 eV, the mean ε₂, smoothed by 0.1 eV, has 5 peaks, of which the lowest in energy and the most prominent are 0.19 at 3.9 eV, 3.6 at 5.6 eV, 3.0 at 6.1 eV and 3.0 at 6.8 eV.", "The mean index rises by 0.0262 from 656 to 486 nm, for an Abbe number of 28.8, which doesn't count, since the crystal absorbs at or near those wavelengths.", "Sunlight (AM1.5G) offers 6.2 mA/cm² above the band gap of 2.50 eV, of which a film 500 nm thick on a mirror, with no reflection at its front, absorbs 0.1. With only the radiative loss of a perfect absorber with that gap, a film's efficiency would be 0.2%.", "The remaining notes are on the crystal's structure and ground state.", "The gap in r²SCAN+U+rVV10 may be too narrow, but a U on Mo or W can also open a gap in a crystal that is really a metal."]}, "run_times": {"this_property": ["HSE06 single point with band energies, 2 runs (18 atoms, 3×3×3 k-mesh, bands at 5 k-points, spin-polarised): 29 to 55 s each on 16 vCPUs.", "PBEsol+U single point, 2 runs (18 atoms, 8 k-points, spin-polarised): 11 to 14 s each on 4 vCPUs (Intel Xeon).", "PBEsol+U search for the lowest filling of the orbitals (18 atoms, 8 k-points, spin-polarised, light settings): 64 s on 4 vCPUs (Intel Xeon).", "r²SCAN+U+rVV10 single point with independent-particle optics (18 atoms, 96 k-points, 48-point k-mesh for the optics, 161 bands, k·p interpolation between the k-points, spin-polarised): 73 s on 16 vCPUs (Intel Xeon).", "r²SCAN+U+rVV10 single point with independent-particle optics (18 atoms, 96 k-points, 1 k-point for the optics, 45 empty bands, spin-polarised): 37 s on 16 vCPUs (Intel Xeon).", "Together these used 58 vCPU-minutes."]}}